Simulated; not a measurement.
{"formula": "CsPaH2Br8", "space_group": "P-1", "property": "effective masses", "method": {"name": "r²SCAN+rVV10 without spin–orbit coupling or phonons, as the bare bands' conductivity masses, averaged over each edge's carriers at 300 K", "program": "The DFT code and BoltzTraP2 26.3.1"}, "notes": ["A carrier's mass is the harmonic mean over directions.", "The distance to the next band is the least at one k-point, among the states within 0.1 eV of the edge.", "A density-of-states mass gives the effective density of states at 300 K, and can lie under the conductivity mass where a band isn't parabolic.", "Values are capped at 50 mₑ. A heavier mass is only rough, and the interpolation's noise can make it far too light.", "In reality an actinide's 5f bands are much changed by spin–orbit coupling and by correlation, which are left out, so the figures for any edge that is made of them are only a rough guide.", "Coordinates of k are in the reciprocal axes of the conventional cell.", "The remaining notes are on the crystal's structure and ground state.", "Few compounds of Pa have been made, so a missing competing phase is likelier than usual.", "Where empty 5f levels set the gap, that in r²SCAN+rVV10 can be far narrower than a hybrid functional's, and we haven't tested it against measurement.", "With spin–orbit coupling a gap in r²SCAN+rVV10 is usually too narrow, so it needn't be nearer the real one than the gap without."], "caution": "Some of these results are doubtful; see the notes after them.", "values": {"electron_mass_mₑ": "over 50", "electron_masses_by_direction_mₑ": {"at 5° from b": "over 50", "at 16° from c": "over 50", "at 15° from the normal to the bc plane": "over 50"}, "electron_density_of_states_mass_mₑ": 28, "effective_density_of_conduction_states_at_300_K_per_cm3": 3.7e+21, "conduction_bottom_at": "zone-boundary point k = (0.5, 0.5, 0.5)", "distance_to_the_next_conduction_band_eV": 0.22, "hole_mass_mₑ": 4.2, "hole_masses_by_direction_mₑ": {"at 3° from the normal to the ac plane": 2.8, "at 4° from a": 3.6, "at 6° from the normal to the ab plane": 12}, "hole_density_of_states_mass_mₑ": 6.9, "effective_density_of_valence_states_at_300_K_per_cm3": 4.5e+20, "valence_top_at": "near k = (0.1, −0.44, 0.59)", "distance_to_the_next_valence_band_eV": 0.01}, "structure": {"cell": {"a": 6.835, "b": 6.716, "c": 9.487, "alpha": 91.53, "beta": 61.3, "gamma": 81.43}, "sites": [["Cs", "1a", 0, 0, 0], ["Pa", "1b", 0, 0, 0.5], ["H", "2i", 0.444, 0.3956, 0.7264], ["Br", "2i", -0.0004, 0.3223, 0.6757], ["Br", "2i", 0.3215, 0.7766, 0.5525], ["Br", "2i", 0.3264, 0.1108, 0.2255], ["Br", "2i", 0.3223, 0.4511, 0.8987]], "relaxed_in": "r²SCAN+rVV10", "starting_structure": "a calculated one from the Alexandria database"}, "ground_state": {"method": "r²SCAN+rVV10", "program": "dft", "energy_above_hull_meV_per_atom": 8, "magnetic_order": "none"}, "notes_on_the_results": {"notes": ["The conduction band comes within 0.02 eV of its bottom at a point near k = (0.1, −0.44, 0.59) too.", "Electrons, whose edge lies at the zone-boundary point k = (0.5, 0.5, 0.5): 640 mₑ at 5° from b, 820 at 16° from c and 2900 at 15° from the normal to the bc plane, with a harmonic mean of 960. Their band comes within 0.02 eV of that edge at a point near k = (0.1, −0.44, 0.59), where the gap counts as direct. Their density-of-states mass, with all bands and valleys, is 28.0 mₑ. At the edge's own wavevector, the next band lies 0.29 eV higher. Among the states within 0.1 eV of the edge, that vertical distance falls to about 0.22 eV.", "The remaining notes are on the crystal's structure and ground state.", "The crystal's relaxation moved far from the starting structure.", "The crystal's strongest bonds, judged by their lengths, formed chains before its relaxation, and now form a three-dimensional network."], "on_the_method": {"known_error": "We have no test on bands as narrow as its electrons' and holes', whose masses depend strongly on the functional, and whose real carriers often hop as small polarons."}}, "run_times": {"this_property": ["r²SCAN+rVV10 single point with band energies, 5 runs (12 atoms, 32 k-points): from 14 s (bands at 303 k-points) to 31 s (bands at 320 k-points) on 16 vCPUs (Intel Xeon), summing to 1.8 min.", "r²SCAN+rVV10 single point with band energies (12 atoms, 32 k-points, bands at 1 k-point): 20 s on 4 vCPUs (Intel Xeon).", "BoltzTraP2, band interpolation and Boltzmann transport (12 atoms, 9 bands, 610 irreducible k-points): 7 s on 4 vCPUs (AMD EPYC).", "Together these used 30 vCPU-minutes."]}}